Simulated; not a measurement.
{"formula": "CaSn2O5", "space_group": "P-1", "property": "surface energy and band edges", "of": {"face": "(1 1 0)", "termination": "O, with 2 O at 0.29 Å beneath it as cut"}, "method": {"name": "r²SCAN on a slab, with HSE06 for the band edges that are marked so", "program": "dft", "known_error": "In our tests on ten faces, ionisation energies were on average 0.4 eV off in HSE06 and 0.8 in r²SCAN, and up to 1.1 and 1.7 too low (MgO), and seven faces' affinities 0.3 and 0.4 eV off on average, and up to 0.9 and 1.2; the surface energy is untested."}, "notes": ["The band edges are the crystal's own, and leave out the face's states in the gap.", "The cut breaks 11.2 Sn–O (2.06 to 2.59 Å) and 5.6 Ca–O (2.20 to 2.53 Å) bonds per nm², for the two new faces together.", "The slab is bare and stoichiometric. A learned potential (PET-OMat) chose its cut and starting positions, from which r²SCAN relaxed it, with its middle held. A reconstruction may have been missed.", "The values leave out spin–orbit coupling.", "The remaining notes are on the crystal's structure and ground state.", "The gap of an oxide of Zn, Cd, In or tetravalent Sn in r²SCAN is often half the real one."], "caution": "The crystal's structure or ground state is in some doubt; see the notes after the results.", "structure": {"cell": {"a": 5.417, "b": 6.108, "c": 7.461, "alpha": 108.29, "beta": 92.13, "gamma": 114.24}, "sites": [["Ca", "2i", 0.3464, 0.7024, 0.2499], ["Sn", "1a", 0, 0, 0], ["Sn", "1b", 0, 0, 0.5], ["Sn", "2i", 0.3706, 0.7363, 0.7628], ["O", "2i", 0.0256, 0.669, 0.871], ["O", "2i", 0.2032, 0.0309, 0.2626], ["O", "2i", 0.263, 0.8581, 0.5656], ["O", "2i", 0.3036, 0.371, 0.6477], ["O", "2i", 0.407, 0.1786, 0.9767]], "relaxed_in": "r²SCAN", "starting_structure": "a guess, made by putting other elements into another crystal's structure, and relaxing or resizing it with learned potentials", "slab": {"atoms": 96, "thickness_A": 17.7, "surface_cell": {"a": 7.46, "b": 9.69, "gamma": 79.8}}}, "values": {"surface_energy_J_per_m2": 0.96, "ionisation_energy_eV": 6.99, "electron_affinity_eV": 4.49, "ionisation_energy_hse06_eV": 7.76, "electron_affinity_hse06_eV": 4.26, "gap_at_face_eV": 1.8, "filled_surface_states_above_valence_top_eV": 0.69, "tensile_surface_stress_averaged_over_directions_N_per_m": 3.9, "outer_atoms_move_out_from_slab_middle_A": {"O": 0.04}}, "ground_state": {"method": "r²SCAN", "program": "dft", "energy_above_hull_meV_per_atom": 68, "magnetic_order": "none"}, "notes_on_the_results": {"notes": ["Relaxing forms new Sn–O bonds of 2.19 Å in place of severed ones.", "The remaining notes are on the crystal's structure and ground state.", "Learned potentials relaxed some other structures of this formula and put them higher, and DFT didn't calculate them, so one may still be lower."]}, "run_times": {"this_property": ["The learned potential PET-OMat, first guess at the structure, which DFT may not use (16 atoms): 13 s on 4 vCPUs (AMD EPYC).", "The learned potential PET-OMat, screening and relaxations of candidate slabs, 3 runs (at most 128 atoms): from 2.0 min (1 face) to 16 min (19 faces) on 16 vCPUs (AMD EPYC), summing to 21 min.", "r²SCAN relaxation in a fixed cell, 8 runs (cell with vacuum): from 16 s (32 atoms, 9 k-points, 5 steps) to 70 s (96 atoms, 6 k-points, 7 steps) on 16 vCPUs (AMD EPYC), summing to 4.6 min.", "r²SCAN single point, 12 runs: from 12 s (32 atoms, 48 k-points) to 52 s (64 atoms, 12 k-points, cell with vacuum) on 16 vCPUs (AMD EPYC), summing to 5.3 min.", "r²SCAN single point, 5 runs: from 17 s (16 atoms, 4×4×4 k-mesh) to 28 s (32 atoms, 6 k-points, cell with vacuum) on 4 vCPUs (AMD EPYC), summing to 1.8 min.", "r²SCAN single point with band energies, 4 runs (cell with vacuum): from 43 s (48 atoms, 12 k-points, bands at 29 k-points) to 1.9 min (96 atoms, 12 k-points, bands at 17 k-points) on 16 vCPUs (AMD EPYC), summing to 5.3 min.", "r²SCAN single point with band energies, 2 runs (16 atoms, bands at 1 k-point): 14 s (48 k-points) and 16 s (60 k-points) on 4 vCPUs (AMD EPYC).", "HSE06 single point with band energies (16 atoms, 60 k-points, bands at 4 k-points): 30 s on 16 vCPUs (AMD EPYC).", "HSE06 single point, 4 runs (cell with vacuum): from 36 s (32 atoms, 6 k-points) to 89 s (64 atoms, 4 k-points) on 16 vCPUs (AMD EPYC), summing to 4.0 min.", "Together these used 11 vCPU-hours.", "These runs were for 4 cuts of its faces together."]}}